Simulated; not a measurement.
{"material": "amorphous Ge₀.₉La₀.₁O₁.₄₂N₀.₃₅ on Si₃Ge", "family": "amorphous insulators on silicon, germanium and other cubic channels", "design": {"channel": "Si3Ge", "host": "Ge", "guest": "La", "share": 0.1, "nitrogen": 0.2}, "what": "one cell of amorphous Ge₀.₉La₀.₁O₁.₄₂N₀.₃₅", "formula": "La4Ge36N14O57", "method": "Quenched from the melt with the learned potential PET-MAD, which also gave the vibrations, and relaxed with its cell in r²SCAN (our DFT code). The gap with vibrations is from one snapshot, so its difference from the gap at rest is noisy. A gap is at Γ. It passes over one filled level for every 20 anions, and up to as many empty ones that are spread over fewer than ten atoms. The optical permittivity is from r²SCAN in VASP.", "check_against_measurements": {"summary": "This method failed its check, against internal photoemission from one group on 12 channels and photoemission from seven groups on silicon. Between channels, a change in the insulator's conduction edge over the channel's valence edge was 0.68 eV off (root mean square), where 0.5 was allowed and predicting no change gives 0.70. A change of insulator was 0.69 eV off for electrons, against 0.64, and 0.87 for holes, against 0.92. Without silica, both were about twice as far off as predicting no change. Against internal photoemission, the conduction edges of insulators other than silica lay 0.5 eV too low on silicon, on average, and 0.5 eV too high on germanium. Barriers for holes were 0.7 eV too high on average, and Al₂O₃'s and HfO₂'s on silicon 0.9 to 2.3 eV too high. Nine of the alloy channels weren't compared, SiGe among them. The channel's gap, which the barrier for electrons subtracts, is unchecked, as are the density, the permittivity and the bonds.", "properties": {}}, "caveats": ["By our own rule, a cell is partly crystallised if its cations' strongest Bragg peak is over half a perfect crystal's. Glassy ones have 0.15 to 0.4 of it, and some lie between.", "The hybrid's gaps of these glasses can miss those of real films by about 2 eV either way. Silica's is 9.9 eV against a measured 8.9 (Afanas'ev and Stesmans, 2000)."], "quench_ps": 15.0, "partly_crystallised": false, "density_g_cm3": 4.265, "optical_permittivity_zz": 3.154, "gap_ev": {"r2scan": 2.861, "hse06": 3.939, "dielectric_dependent_pbe0": 5.334, "dielectric_dependent_pbe0_with_vibrations": 5.18}, "cations": {"Ge": {"anions_around": 4.139, "median_bond_angstrom": 1.783}, "La": {"anions_around": 6.75, "median_bond_angstrom": 2.596}}, "largest_force_left_ev_angstrom": 0.034, "structure_from_learned_potential": {"lattice_angstrom": [[11.881, 0.0, 0.0], [0.0, 11.881, 0.0], [0.0, 0.0, 11.881]], "sites_fractional": [["Ge", 0.3424, 0.8627, 0.2201], ["O", 0.9092, 0.8361, 0.6863], ["Ge", 0.0694, 0.3155, 0.3071], ["O", 0.0935, 0.459, 0.6237], ["La", 0.7365, 0.4747, 0.7496], ["Ge", 0.7441, 0.9361, 0.3799], ["Ge", 0.4287, 0.0933, 0.1498], ["O", 0.9715, 0.5557, 0.3816], ["O", 0.6541, 0.0557, 0.3753], ["N", 0.0539, 0.6953, 0.5743], ["O", 0.3417, 0.0789, 0.6281], ["Ge", 0.2844, 0.4323, 0.2037], ["Ge", 0.0819, 0.1298, 0.918], ["O", 0.8916, 0.7807, 0.9216], ["O", 0.5833, 0.4819, 0.8624], ["N", 0.2182, 0.1985, 0.9226], ["O", 0.3708, 0.8484, 0.3595], ["La", 0.8482, 0.9459, 0.0175], ["O", 0.2118, 0.8127, 0.1821], ["Ge", 0.569, 0.3491, 0.5383], ["O", 0.2815, 0.0753, 0.4221], ["N", 0.2851, 0.5582, 0.5164], ["Ge", 0.2474, 0.585, 0.0002], ["Ge", 0.443, 0.5056, 0.8426], ["O", 0.0694, 0.9346, 0.5689], ["O", 0.9942, 0.8485, 0.1454], ["O", 0.4886, 0.1747, 0.2516], ["O", 0.1705, 0.2171, 0.2616], ["O", 0.0825, 0.0094, 0.3105], ["O", 0.5513, 0.1105, 0.817], ["Ge", 0.8846, 0.2192, 0.7516], ["Ge", 0.3202, 0.4209, 0.4594], ["O", 0.0223, 0.0478, 0.0182], ["O", 0.7149, 0.7072, 0.7609], ["O", 0.9841, 0.8047, 0.3874], ["Ge", 0.2616, 0.3383, 0.9551], ["Ge", 0.9845, 0.9064, 0.2836], ["O", 0.2888, 0.5686, 0.1427], ["Ge", 0.8318, 0.5376, 0.4226], ["N", 0.4914, 0.0453, 0.0242], ["N", 0.7428, 0.2605, 0.7725], ["N", 0.1478, 0.4415, 0.2762], ["Ge", 0.638, 0.1735, 0.7098], ["Ge", 0.253, 0.1624, 0.5427], ["O", 0.9389, 0.3095, 0.6514], ["O", 0.3176, 0.3342, 0.097], ["Ge", 0.398, 0.6317, 0.587], ["Ge", 0.8637, 0.7374, 0.7894], ["Ge", 0.9668, 0.8277, 0.5379], ["Ge", 0.6244, 0.8286, 0.7814], ["O", 0.5554, 0.5873, 0.3434], ["Ge", 0.2081, 0.0797, 0.2929], ["N", 0.1131, 0.1654, 0.6042], ["O", 0.3721, 0.4101, 0.3191], ["Ge", 0.6419, 0.5411, 0.2328], ["Ge", 0.6055, 0.1269, 0.9564], ["Ge", 0.9922, 0.5647, 0.6251], ["O", 0.5326, 0.2445, 0.6362], ["Ge", 0.4683, 0.8848, 0.9942], ["O", 0.3004, 0.7584, 0.5768], ["O", 0.9767, 0.2207, 0.8644], ["O", 0.1594, 0.704, 0.982], ["O", 0.7428, 0.1, 0.9715], ["O", 0.6891, 0.9037, 0.1235], ["N", 0.7679, 0.4717, 0.2989], ["O", 0.868, 0.5081, 0.564], ["O", 0.3673, 0.3763, 0.8547], ["N", 0.464, 0.822, 0.135], ["O", 0.7768, 0.4011, 0.0708], ["N", 0.6313, 0.8294, 0.3471], ["O", 0.6665, 0.4445, 0.5815], ["O", 0.8492, 0.9662, 0.2766], ["O", 0.7371, 0.9295, 0.7822], ["Ge", 0.7922, 0.9707, 0.6489], ["N", 0.8204, 0.9065, 0.5128], ["O", 0.6676, 0.6677, 0.1608], ["La", 0.4268, 0.9176, 0.5242], ["La", 0.3408, 0.0666, 0.8251], ["O", 0.4435, 0.5875, 0.7166], ["O", 0.3506, 0.8986, 0.9129], ["O", 0.449, 0.4298, 0.5305], ["O", 0.6861, 0.0713, 0.614], ["O", 0.9201, 0.6008, 0.7551], ["O", 0.0024, 0.3108, 0.4367], ["O", 0.5611, 0.2639, 0.9962], ["O", 0.1761, 0.4614, 0.9582], ["O", 0.5844, 0.8274, 0.9234], ["O", 0.5159, 0.7084, 0.5308], ["O", 0.1196, 0.0272, 0.8012], ["Ge", 0.1025, 0.7516, 0.1094], ["Ge", 0.6161, 0.6952, 0.423], ["O", 0.9067, 0.0697, 0.6951], ["N", 0.711, 0.2441, 0.2004], ["O", 0.6124, 0.2875, 0.4137], ["N", 0.2317, 0.3098, 0.5095], ["Ge", 0.0846, 0.579, 0.2936], ["O", 0.3731, 0.605, 0.9285], ["Ge", 0.6274, 0.1859, 0.3119], ["Ge", 0.8213, 0.3553, 0.2093], ["Ge", 0.0714, 0.3153, 0.5716], ["Ge", 0.6121, 0.8042, 0.1905], ["N", 0.3065, 0.0189, 0.1904], ["O", 0.563, 0.4464, 0.1516], ["O", 0.5228, 0.8727, 0.6895], ["O", 0.9563, 0.3043, 0.2117], ["Ge", 0.0575, 0.0421, 0.6672], ["O", 0.7558, 0.6609, 0.454], ["O", 0.173, 0.679, 0.3562], ["Ge", 0.6424, 0.3365, 0.0914], ["Ge", 0.1902, 0.6775, 0.5034], ["O", 0.0419, 0.6292, 0.1635]]}, "structure_after_r2scan": {"lattice_angstrom": [[11.67, 0.14, 0.186], [0.14, 11.651, -0.086], [0.186, -0.086, 12.258]], "sites_fractional": [["Ge", 0.3404, 0.868, 0.2134], ["O", 0.9062, 0.8446, 0.6812], ["Ge", 0.0658, 0.3119, 0.3238], ["O", 0.1048, 0.467, 0.6266], ["La", 0.7412, 0.4781, 0.7266], ["Ge", 0.7395, 0.9413, 0.3857], ["Ge", 0.3905, 0.1285, 0.13], ["O", 0.9671, 0.5293, 0.3902], ["O", 0.6412, 0.0586, 0.3847], ["N", 0.0538, 0.7019, 0.5662], ["O", 0.3671, 0.079, 0.6166], ["Ge", 0.2844, 0.4023, 0.2074], ["Ge", 0.0917, 0.1127, 0.9057], ["O", 0.8842, 0.7957, 0.9133], ["O", 0.5766, 0.5015, 0.8183], ["N", 0.2346, 0.1694, 0.9139], ["O", 0.3567, 0.8514, 0.3508], ["La", 0.8434, 0.952, 0.0246], ["O", 0.2336, 0.7839, 0.1615], ["Ge", 0.5804, 0.3579, 0.5203], ["O", 0.2841, 0.0679, 0.4274], ["N", 0.2871, 0.5632, 0.4926], ["Ge", 0.2467, 0.5614, 0.0074], ["Ge", 0.4307, 0.5038, 0.8256], ["O", 0.0651, 0.9408, 0.5568], ["O", 0.0018, 0.8544, 0.1523], ["O", 0.4746, 0.1578, 0.2416], ["O", 0.1769, 0.2156, 0.28], ["O", 0.0804, 0.0049, 0.3264], ["O", 0.5453, 0.1358, 0.8141], ["Ge", 0.8948, 0.2275, 0.7586], ["Ge", 0.3315, 0.4203, 0.4522], ["O", 0.022, 0.0391, 0.0038], ["O", 0.7118, 0.7194, 0.758], ["O", 0.9702, 0.8015, 0.3881], ["Ge", 0.2731, 0.3098, 0.9464], ["Ge", 0.9815, 0.9054, 0.2895], ["O", 0.3032, 0.5304, 0.1364], ["Ge", 0.8188, 0.5201, 0.4366], ["N", 0.4714, 0.0605, 0.0151], ["N", 0.7522, 0.2757, 0.7859], ["N", 0.1453, 0.4335, 0.2771], ["Ge", 0.6424, 0.2001, 0.7191], ["Ge", 0.2682, 0.1631, 0.5449], ["O", 0.9461, 0.3224, 0.662], ["O", 0.3247, 0.2812, 0.1028], ["Ge", 0.3936, 0.6252, 0.5776], ["Ge", 0.8614, 0.7495, 0.7854], ["Ge", 0.9598, 0.8322, 0.5348], ["Ge", 0.6195, 0.8443, 0.7839], ["O", 0.5518, 0.5941, 0.34], ["Ge", 0.2088, 0.0723, 0.3042], ["N", 0.1301, 0.17, 0.618], ["O", 0.3784, 0.3911, 0.3144], ["Ge", 0.6485, 0.5476, 0.2335], ["Ge", 0.5923, 0.1369, 0.953], ["Ge", 0.9992, 0.5748, 0.6279], ["O", 0.5621, 0.3072, 0.6535], ["Ge", 0.4741, 0.895, 0.0049], ["O", 0.2997, 0.7629, 0.563], ["O", 0.9974, 0.2203, 0.8568], ["O", 0.144, 0.6729, 0.9941], ["O", 0.7313, 0.1017, 0.9689], ["O", 0.6915, 0.9186, 0.1425], ["N", 0.7682, 0.4713, 0.3002], ["O", 0.8714, 0.5259, 0.5745], ["O", 0.3767, 0.3632, 0.8529], ["N", 0.4721, 0.8291, 0.1386], ["O", 0.7918, 0.3825, 0.0827], ["N", 0.6245, 0.8341, 0.3565], ["O", 0.7078, 0.431, 0.5226], ["O", 0.8472, 0.9751, 0.2866], ["O", 0.7274, 0.9494, 0.7717], ["Ge", 0.7879, 0.9885, 0.6453], ["N", 0.8127, 0.9158, 0.5152], ["O", 0.6813, 0.6777, 0.1708], ["La", 0.4316, 0.916, 0.5038], ["La", 0.354, 0.0236, 0.8071], ["O", 0.3832, 0.5811, 0.7112], ["O", 0.357, 0.8787, 0.9253], ["O", 0.4648, 0.4558, 0.5176], ["O", 0.6891, 0.1026, 0.6154], ["O", 0.9244, 0.6096, 0.7568], ["O", 0.0103, 0.3028, 0.4554], ["O", 0.5623, 0.2801, 0.9999], ["O", 0.1816, 0.4284, 0.9767], ["O", 0.5997, 0.8557, 0.9272], ["O", 0.5208, 0.7033, 0.5405], ["O", 0.1241, 0.0095, 0.7879], ["Ge", 0.1025, 0.7413, 0.1186], ["Ge", 0.6151, 0.695, 0.4242], ["O", 0.9098, 0.0794, 0.6919], ["N", 0.6979, 0.2439, 0.2134], ["O", 0.5466, 0.2593, 0.4226], ["N", 0.2482, 0.313, 0.5172], ["Ge", 0.0743, 0.5736, 0.3011], ["O", 0.3666, 0.5926, 0.9279], ["Ge", 0.6017, 0.1795, 0.3093], ["Ge", 0.8192, 0.3449, 0.2219], ["Ge", 0.0829, 0.3199, 0.5816], ["Ge", 0.6138, 0.814, 0.2011], ["N", 0.293, 0.0213, 0.1866], ["O", 0.5721, 0.4587, 0.147], ["O", 0.505, 0.8847, 0.7063], ["O", 0.9502, 0.2792, 0.2413], ["Ge", 0.062, 0.0422, 0.6617], ["O", 0.7551, 0.6591, 0.4539], ["O", 0.1626, 0.6826, 0.3493], ["Ge", 0.6481, 0.3348, 0.0985], ["Ge", 0.1902, 0.685, 0.4899], ["O", 0.0288, 0.6279, 0.1787]]}, "run_times": ["r²SCAN and HSE06 on the channel's crystal in our DFT code (8 atoms): 120 s on 16 vCPUs (Intel Xeon).", "melt, quench and vibrations of the glass with PET-MAD, 6 runs (111 atoms): 2,369 to 2,764 s each on 4 vCPUs (AMD EPYC).", "r²SCAN relaxation of the glass in our DFT code, 6 runs (111 atoms): 261 to 869 s each on 16 vCPUs (AMD EPYC, Intel Xeon).", "levels of the glass in our DFT code, once with HSE06 and twice with dielectric-dependent PBE0, 6 runs (111 atoms): 520 to 758 s each on 16 vCPUs (AMD EPYC, Intel Xeon).", "melt and quench of the insulator on the channel with PET-MAD, 10 runs (233 atoms): 593 to 1,568 s each on 16 vCPUs (AMD EPYC, Intel Xeon).", "r²SCAN relaxation of the stack in our DFT code, 10 runs (233 atoms): 239 to 787 s each on 16 vCPUs (AMD EPYC, Intel Xeon)."]}